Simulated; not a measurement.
{"material": "amorphous Zr₈₆Sc₈Hf₆ oxynitride with 13% N", "family": "amorphous high-κ oxides", "design": {"base": "Zr", "second": "Sc", "second_percent": 8, "third": "Hf", "third_percent": 6, "fourth": null, "fourth_percent": 0, "nitrogen": 13}, "nominal_atomic_percent": {"Hf": 2.11, "N": 8.42, "O": 56.37, "Sc": 2.82, "Zr": 30.28}, "method": "The learned potential PET-MAD-S 1.6 cooled 6 melts of about 98 atoms (starting temperature 3900 to 4100 K) at 85 to 770 K/ps, with its pressure corrected to DFT's, to 45% of their starting temperature, and then to 300 K in a few ps. r²SCAN+rVV10 then relaxed each glass's atoms and volume at 0 K. Springs kept the hot anions from pairing. So fast a quench leaves more disorder than a real glass has, and the composition may really crystallise or unmix. VASP then calculated the cells in r²SCAN+rVV10 at one k-point, without spin. A cell counts as relaxed if no force is over 0.15 eV/Å. A learned potential proposes how the ions follow a strain or a field, and directions in which it slides are pinned. That can leave one cell's modulus a fifth too high. The moduli are Voigt's averages, an upper bound. Neighbours are counted within 1.32 times the cation's usual distance to its three nearest anions, and their means are over the cations. The mean bond length averages each kind of bond's median. The formation energy is from the elements' crystals and molecules, whose runs had their own cutoff and k-meshes, with no correction. The electrons' responses are plain r²SCAN's. The spectrum is of independent electrons on a finer mesh, with the empty bands raised by HSE06's shift. Tauc's line is fitted where α is 30,000 to 200,000 per cm, and no gap is given where it ends well below the cells' lowest transitions. The index is at 633 nm, from ε∞ in a finite field, with that spectrum's dispersion.", "check_against_measurements": {"summary": "Against measurements on dense films and bulk glasses of oxides and oxynitrides, this method's mean error, and its root-mean-square error in a change, were: density 1% low and 5% (45 cases); Young's modulus 18% low and 21% (29 cases); index 1% high and 3% (34 cases); dielectric constant κ 3% low and 37% (76 cases); Tauc gap 13% low and 23% (31 cases, and 1 with no value). Over amorphous materials of all sorts, they were 1% high and 2% for 50 bond lengths, and 1% high and 13% for 53 coordination numbers. No formation energy or thermal conductivity was compared.", "properties": {"density": {"bar": "met", "least_change_taken_as_resolved": "12%"}, "Young's modulus": {"bar": "missed, with an error in a change of 21% (23% among films), against a bar of 11% and 64% for predicting no change", "least_change_taken_as_resolved": "26%"}, "refractive index": {"bar": "missed, with an error in a change of 4.1% among films, against a bar of 3.5% and 19% for predicting no change", "least_change_taken_as_resolved": "7%"}, "dielectric constant κ": {"bar": "missed, with an error in a change of 37% (45% among films), against a bar of 15% and 90% for predicting no change", "least_change_taken_as_resolved": "57%"}, "Tauc gap": {"bar": "missed, with an error in a change of 23%, against a bar of 9% and 39% for predicting no change", "least_change_taken_as_resolved": "26%"}, "mean bond length": {"bar": "missed, with an error in a change of 2.7% among films, against a bar of 2% and 22% for predicting no change", "least_change_taken_as_resolved": "4%"}, "mean coordination number": {"bar": "missed, with an error in a change of 13% (15% among films), against a bar of 10% and 69% for predicting no change", "least_change_taken_as_resolved": "17%"}}}, "known_limit": "In the comparison with measurements, five of nine films with much La or Zr had a calculated κ of 1.6 to 1.8 times the measured one, though two of LaLuO₃ had a third too little. So a rise in κ that comes from adding either may not be real.", "caution": "Some of these results are doubtful; see the notes after them.", "density_g_per_cm3": {"mean": 5.696, "standard_error": 0.067, "cells": 5}, "youngs_modulus_gpa": {"mean": 134.874, "standard_error": 7.702, "cells": 5}, "refractive_index": {"mean": 2.292, "standard_error": 0.007, "cells": 4}, "static_dielectric_constant": {"mean": 25.136, "standard_error": 0.726, "cells": 4}, "tauc_gap_ev": {"mean": 3.983, "standard_error": 0.08, "cells": 4}, "mean_coordination": {"mean": 6.289, "standard_error": 0.054, "cells": 5}, "mean_bond_length_angstrom": {"mean": 2.134, "standard_error": 0.004, "cells": 5}, "formation_energy_ev_per_atom": {"mean": -3.39, "standard_error": 0.004, "cells": 5}, "reuss_lower_bound_on_youngs_modulus_gpa": 98.932, "neighbours": {"Hf": {"N": {"number": 0.727, "median_distance_angstrom": 2.147}, "O": {"number": 5.182, "median_distance_angstrom": 2.085}}, "N": {"Hf": {"number": 0.195, "median_distance_angstrom": 2.147}, "Sc": {"number": 0.195, "median_distance_angstrom": 2.141}, "Zr": {"number": 3.39, "median_distance_angstrom": 2.133}}, "O": {"Hf": {"number": 0.205, "median_distance_angstrom": 2.085}, "Sc": {"number": 0.248, "median_distance_angstrom": 2.1}, "Zr": {"number": 2.903, "median_distance_angstrom": 2.141}}, "Sc": {"N": {"number": 0.615, "median_distance_angstrom": 2.141}, "O": {"number": 5.308, "median_distance_angstrom": 2.1}}, "Zr": {"N": {"number": 0.933, "median_distance_angstrom": 2.133}, "O": {"number": 5.416, "median_distance_angstrom": 2.141}}}, "spectrum": {"note": "Near and below the gap it includes the defect states that so fast a quench leaves.", "photon_energy_ev": [3.0, 3.5, 4.0, 4.5, 5.0, 5.5, 6.0, 6.5, 7.0], "epsilon_2": [0.0, 0.001, 0.087, 0.455, 1.599, 2.686, 3.787, 4.962, 5.891]}, "notes_on_the_results": {"remarks": ["1 of the 6 melts showed Bragg peaks at first, and ended amorphous only when cooled again, faster.", "1 of the 6 melts ended with crystallites or stacked layers, and is left out.", "HSE06's highest filled and lowest empty levels at Γ, which may be a defect's, lie 3.89, 3.92, 4.27, 3.61 eV apart in the cells. It puts the six levels on each side of the gap 0.94 eV further apart, on average, than r²SCAN does.", "Tauc's line is fitted to the cells' mean r²SCAN spectrum of independent electrons, raised by that much, where α is 30,000 to 200,000 cm⁻¹. α first reaches 10,000 cm⁻¹ at 4.20 eV and 100,000 cm⁻¹ at 4.80 eV.", "The cells' own indices are 2.301, 2.305, 2.273, 2.290, and those cells' mean density is 5.641 g/cm³."]}, "run_times": ["melt and quench on the learned potential PET-MAD-S 1.6 (with VASP's single points, to correct its pressure), 6 runs (97 to 102 atoms): 4,381 to 8,682 s each on 4 vCPUs (AMD EPYC).", "r²SCAN+rVV10 relaxation in VASP, 5 runs (97 to 102 atoms): 231 to 1,693 s each on 16 vCPUs (AMD EPYC, Intel Xeon).", "r²SCAN response to a field in VASP, 4 runs (97 to 102 atoms): 1,131 to 2,699 s each on 16 vCPUs (AMD EPYC, Intel Xeon).", "r²SCAN+rVV10 force constants in VASP, 4 runs (97 to 102 atoms): 426 to 1,169 s each on 16 vCPUs (AMD EPYC, Intel Xeon).", "r²SCAN+rVV10 elastic constants in VASP, 5 runs (97 to 102 atoms): 437 to 1,075 s each on 16 vCPUs (AMD EPYC, Intel Xeon).", "HSE06 levels in VASP, 4 runs (97 to 102 atoms): 166 to 387 s each on 16 vCPUs (AMD EPYC, Intel Xeon).", "r²SCAN optical spectrum in VASP, 4 runs (97 to 102 atoms): 644 to 916 s each on 16 vCPUs (AMD EPYC, Intel Xeon)."]}